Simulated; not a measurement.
{"series": "Ions by the loss of O from PtO(OH)ₙ, in the gas", "what_changes": "the number of OH ligands, n", "about": "These values are gathered from the members' own records, and the series may have further members that aren't given here. A pair of members is compared in the methods that have both. The methods disagree on it if two put it in opposite orders, each by more than any stated margin, and it's otherwise too close to tell if one is within that margin. Signs are counted likewise. A percentage is null where the mean size is within the margin. Agreement between methods doesn't show that they're right.", "quantities": [{"quantity": "the threshold at 0 K of dissociative attachment, with the electron on what is lost, in eV", "methods_and_checks": ["A threshold is the least energy that an electron has to bring for the parts at rest, with no barrier or resonance calculated, and a negative one means that the step gives out energy. Single points in PySCF, in a triple-zeta basis with diffuse functions (quadruple zeta for CCSD(T)), on ωB97X-D3(BJ) structures, with a shared spin–orbit shift and, unless the value is vertical, zero-point energy. A member may never have been made. Each ion has the lowest form that any start reached. Other isomers weren't searched for, and may lie lower. Thresholds of attachment aren't checked against measurements."], "members": [{"member": "e⁻ + PtO → Pt + O⁻", "note": "ωB97M-V is 0.44 eV from CCSD(T) for this value, so the main value is unsure. The spin–orbit shift, which is only rough for a transition metal's ions, is 0.13 eV for this value. Its own record has more doubts.", "ωB97M-V": 2.2, "PBE0-D3(BJ)": 2.55, "r²SCAN-D4": 3.13, "B2GP-PLYP-D3(BJ)": 2.7, "CCSD(T)": 2.64}, {"member": "e⁻ + PtO(OH) → Pt(OH) + O⁻", "note": "ωB97M-V is 0.40 eV from CCSD(T) for this value, so the main value is unsure. In the reference determinant of CCSD(T), PtO(OH) is a mixture of spins (⟨S²⟩ is 0.99, against 0.75 for a pure doublet), which makes CCSD(T) and B2GP-PLYP-D3(BJ) less sure.", "ωB97M-V": 2.64, "PBE0-D3(BJ)": 2.94, "r²SCAN-D4": 3.35, "B2GP-PLYP-D3(BJ)": 2.89, "CCSD(T)": 3.04}, {"member": "e⁻ + PtO(OH)2 → Pt(OH)2 + O⁻", "note": "ωB97M-V is 0.52 eV from CCSD(T) for this value, so the main value is unsure. The singlet of Pt(OH)2 lies too close to its triplet to be sure of its spin.", "ωB97M-V": 1.34, "PBE0-D3(BJ)": 1.64, "r²SCAN-D4": 1.99, "B2GP-PLYP-D3(BJ)": 2.08, "CCSD(T)": 1.85}], "agreement": {"margin": 0.05, "all methods": {"on_each_member's_sign": {"agree": 3, "disagree": 0}, "on_each_pair's_order": {"agree": 3, "disagree": 0}}, "PBE0-D3(BJ) against ωB97M-V": {"on_each_member's_sign": {"agree": 3, "disagree": 0}, "on_each_pair's_order": {"agree": 3, "disagree": 0}, "mean_difference": 0.317, "mean_absolute_difference_as_percent_of_the_mean_size": 15.4, "mean_absolute_difference_in_changes_between_members_as_percent_of_their_mean_size": 3.8}, "r²SCAN-D4 against ωB97M-V": {"on_each_member's_sign": {"agree": 3, "disagree": 0}, "on_each_pair's_order": {"agree": 3, "disagree": 0}, "mean_difference": 0.763, "mean_absolute_difference_as_percent_of_the_mean_size": 37.1, "mean_absolute_difference_in_changes_between_members_as_percent_of_their_mean_size": 21.5}, "B2GP-PLYP-D3(BJ) against ωB97M-V": {"on_each_member's_sign": {"agree": 3, "disagree": 0}, "on_each_pair's_order": {"agree": 3, "disagree": 0}, "mean_difference": 0.497, "mean_absolute_difference_as_percent_of_the_mean_size": 24.1, "mean_absolute_difference_in_changes_between_members_as_percent_of_their_mean_size": 37.7}, "CCSD(T) against ωB97M-V": {"on_each_member's_sign": {"agree": 3, "disagree": 0}, "on_each_pair's_order": {"agree": 3, "disagree": 0}, "mean_difference": 0.45, "mean_absolute_difference_as_percent_of_the_mean_size": 21.8, "mean_absolute_difference_in_changes_between_members_as_percent_of_their_mean_size": 8.5}}}, {"quantity": "the threshold at 0 K of dissociative ionisation, in eV", "methods_and_checks": ["A threshold is the least energy that an electron has to bring for the parts at rest, with no barrier or resonance calculated, and a negative one means that the step gives out energy. Single points in PySCF, in a triple-zeta basis with diffuse functions (quadruple zeta for CCSD(T)), on ωB97X-D3(BJ) structures, with a shared spin–orbit shift and, unless the value is vertical, zero-point energy. A member may never have been made. Each ion has the lowest form that any start reached. Other isomers weren't searched for, and may lie lower. The check that follows covers only the members that are marked as within it. On 16 measured thresholds of dissociative ionisation (of halomethanes, three hydrides and three carbonyls), ωB97M-V is off by a mean of 0.25 eV (2.1%), which passes the limit of 3% that was set beforehand, as do its trends."], "members": [{"member": "e⁻ + PtO → Pt⁺ + O + 2 e⁻", "note": "ωB97M-V is 0.56 eV from CCSD(T) for this value, so the main value is unsure. CCSD(T) is unsure, since its triples move it by 0.75 eV for this value. Its own record has more doubts.", "ωB97M-V": 12.33, "PBE0-D3(BJ)": 12.9, "r²SCAN-D4": 13.81, "B2GP-PLYP-D3(BJ)": 13.0, "CCSD(T)": 12.9}, {"member": "e⁻ + PtO(OH) → Pt(OH)⁺ + O + 2 e⁻", "note": "ωB97M-V is 0.58 eV from CCSD(T) for this value, so the main value is unsure. CCSD(T) is unsure, since its triples move it by 0.70 eV for this value. Its own record has more doubts.", "ωB97M-V": 13.18, "PBE0-D3(BJ)": 13.45, "r²SCAN-D4": 14.15, "B2GP-PLYP-D3(BJ)": 13.53, "CCSD(T)": 13.76}, {"member": "e⁻ + PtO(OH)2 → Pt(OH)2⁺ + O + 2 e⁻", "note": "The quartet of Pt(OH)2⁺ lies too close to its doublet to be sure of its spin.", "ωB97M-V": 12.45, "PBE0-D3(BJ)": 12.55, "r²SCAN-D4": 12.9, "B2GP-PLYP-D3(BJ)": 12.95, "CCSD(T)": 12.78}], "agreement": {"margin": 0.05, "all methods": {"on_each_member's_sign": {"agree": 3, "disagree": 0}, "on_each_pair's_order": {"agree": 2, "disagree": 1}}, "PBE0-D3(BJ) against ωB97M-V": {"on_each_member's_sign": {"agree": 3, "disagree": 0}, "on_each_pair's_order": {"agree": 2, "disagree": 1}, "mean_difference": 0.313, "mean_absolute_difference_as_percent_of_the_mean_size": 2.5, "mean_absolute_difference_in_changes_between_members_as_percent_of_their_mean_size": 55.3}, "r²SCAN-D4 against ωB97M-V": {"on_each_member's_sign": {"agree": 3, "disagree": 0}, "on_each_pair's_order": {"agree": 2, "disagree": 1}, "mean_difference": 0.967, "mean_absolute_difference_as_percent_of_the_mean_size": 7.6, "mean_absolute_difference_in_changes_between_members_as_percent_of_their_mean_size": 121.2}, "B2GP-PLYP-D3(BJ) against ωB97M-V": {"on_each_member's_sign": {"agree": 3, "disagree": 0}, "on_each_pair's_order": {"agree": 2, "disagree": 0, "too_close_to_tell": 1}, "mean_difference": 0.507, "mean_absolute_difference_as_percent_of_the_mean_size": 4.0, "mean_absolute_difference_in_changes_between_members_as_percent_of_their_mean_size": 37.6}, "CCSD(T) against ωB97M-V": {"on_each_member's_sign": {"agree": 3, "disagree": 0}, "on_each_pair's_order": {"agree": 2, "disagree": 1}, "mean_difference": 0.493, "mean_absolute_difference_as_percent_of_the_mean_size": 3.9, "mean_absolute_difference_in_changes_between_members_as_percent_of_their_mean_size": 29.4}}}, {"quantity": "the threshold at 0 K of dissociative attachment, with the electron on what remains, in eV", "methods_and_checks": ["A threshold is the least energy that an electron has to bring for the parts at rest, with no barrier or resonance calculated, and a negative one means that the step gives out energy. Single points in PySCF, in a triple-zeta basis with diffuse functions (quadruple zeta for CCSD(T)), on ωB97X-D3(BJ) structures, with a shared spin–orbit shift and, unless the value is vertical, zero-point energy. A member may never have been made. Each ion has the lowest form that any start reached. Other isomers weren't searched for, and may lie lower. Thresholds of attachment aren't checked against measurements."], "members": [{"member": "e⁻ + PtO → Pt⁻ + O", "note": "The spin–orbit shift, which is only rough for a transition metal's ions, is 0.17 eV for this value.", "ωB97M-V": 1.93, "PBE0-D3(BJ)": 2.02, "r²SCAN-D4": 2.54, "B2GP-PLYP-D3(BJ)": 2.1, "CCSD(T)": 1.91}, {"member": "e⁻ + PtO(OH) → Pt(OH)⁻ + O", "note": "In the reference determinant of CCSD(T), PtO(OH) is a mixture of spins (⟨S²⟩ is 0.99, against 0.75 for a pure doublet), which makes CCSD(T) and B2GP-PLYP-D3(BJ) less sure.", "ωB97M-V": 2.41, "PBE0-D3(BJ)": 2.56, "r²SCAN-D4": 3.09, "B2GP-PLYP-D3(BJ)": 2.35, "CCSD(T)": 2.48}, {"member": "e⁻ + PtO(OH)2 → Pt(OH)2⁻ + O", "note": "CCSD(T) is unsure, since its triples move it by 0.68 eV for this value.", "ωB97M-V": 0.37, "PBE0-D3(BJ)": 0.62, "r²SCAN-D4": 1.16, "B2GP-PLYP-D3(BJ)": 0.89, "CCSD(T)": 0.62}], "agreement": {"margin": 0.05, "all methods": {"on_each_member's_sign": {"agree": 3, "disagree": 0}, "on_each_pair's_order": {"agree": 3, "disagree": 0}}, "PBE0-D3(BJ) against ωB97M-V": {"on_each_member's_sign": {"agree": 3, "disagree": 0}, "on_each_pair's_order": {"agree": 3, "disagree": 0}, "mean_difference": 0.163, "mean_absolute_difference_as_percent_of_the_mean_size": 10.4, "mean_absolute_difference_in_changes_between_members_as_percent_of_their_mean_size": 7.8}, "r²SCAN-D4 against ωB97M-V": {"on_each_member's_sign": {"agree": 3, "disagree": 0}, "on_each_pair's_order": {"agree": 3, "disagree": 0}, "mean_difference": 0.693, "mean_absolute_difference_as_percent_of_the_mean_size": 44.2, "mean_absolute_difference_in_changes_between_members_as_percent_of_their_mean_size": 8.8}, "B2GP-PLYP-D3(BJ) against ωB97M-V": {"on_each_member's_sign": {"agree": 3, "disagree": 0}, "on_each_pair's_order": {"agree": 3, "disagree": 0}, "mean_difference": 0.21, "mean_absolute_difference_as_percent_of_the_mean_size": 15.9, "mean_absolute_difference_in_changes_between_members_as_percent_of_their_mean_size": 28.4}, "CCSD(T) against ωB97M-V": {"on_each_member's_sign": {"agree": 3, "disagree": 0}, "on_each_pair's_order": {"agree": 3, "disagree": 0}, "mean_difference": 0.1, "mean_absolute_difference_as_percent_of_the_mean_size": 7.2, "mean_absolute_difference_in_changes_between_members_as_percent_of_their_mean_size": 13.2}}}]}